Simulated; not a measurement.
{"material": "amorphous SiO₂/largely crystalline HfO₂ with an oxide layer of Mo", "family": "dipole layers between amorphous silica and largely crystalline hafnia", "design": {"dopant": "Mo", "codopant": null, "share": 50}, "added_cations_1e14_per_cm2": {"Mo": 7.26}, "method": "Learned potentials made this structure. NEP89 quenched the two films, and PET-MAD relaxed them, and then, with every mass set to 25 u, melted the middle of the stack at 5000 K, held it at 3200 K for 4.5 ps, cooled it to 1400 K in 9 ps and then to 100 K, and relaxed it. r²SCAN at 500 eV (PAW, Γ point, dipole correction) then relaxed it for up to 12 steps, towards 0.12 eV/Å. Atoms tagged 0 stayed where the potentials put them, and those tagged 2 moved as one body. The undoped stacks' and crystalline oxides' values were calculated beforehand in the DFT code, with the same PAW files. A threshold shift is the vacuum step of a blank, which is the same stack with a layer of HfO₂, less this stack's.", "check_against_measurements": "This method missed its check: for six elements, differences between mean shifts were 0.32 V off, where 0.25 was allowed and predicting no change gives 0.44. That supports a large change's direction, and not its size. The other quantities are unchecked. No measured shift was compared for Mo.", "limits": "There is no silicon channel, gate metal or fixed charge, and the layer was put at the interface by hand. The potentials have no explicit long-range electrostatics. PET-MAD's energies favour large dipoles more than r²SCAN's do, so it probably exaggerates differences between layers. The slab's free faces can set its gap. The melt's height is fixed by an assumed volume for each oxide, which the added thickness mostly repeats.", "note": "This is one small glass. Its step scatters from glass to glass by 0.6 to 1.2 V, depending on the layer, so only the mean of many is a prediction. A state's shares are as the DFT code divides it among the atoms, and another division would give other shares.", "zero_of_the_shifts": "The blank only adds HfO₂ to HfO₂, which should shift nothing, yet its vacuum step lies 0.26 ± 0.05 V from that of the stack with no layer, for an unknown cause. So the zero of these shifts is unsure by about that much, and those from the blank were mostly more negative than the measured ones. This layer's mean shift is negative from the blank and positive from the stack with no layer, so the calculation doesn't show which way it moves a threshold.", "threshold_shift_of_all_cells_V": {"mean": -0.252, "standard_error": 0.083, "cells": 124, "mean_from_the_stack_with_no_layer": 0.008}, "r2SCAN": {"vacuum_step_hafnia_less_silica_eV": -0.54, "slab_gap_eV": 2.435, "highest_filled_state_shares": {"O": 0.96, "Si": 0.0, "Hf": 0.04, "Mo": 0.0}, "lowest_empty_state_shares": {"O": 0.37, "Si": 0.0, "Hf": 0.04, "Mo": 0.59}, "threshold_shift_V": -1.149, "largest_force_left_eV_per_angstrom": 0.526, "dopants": {"Mo": {"effective_coordination_number": 3.79, "oxygen_bond_angstrom": 1.775, "share_of_its_oxygens_on_Si": 0.07, "share_of_its_oxygens_on_Hf": 0.5}}, "Si_O_Si_bridges": 47, "oxygens_on_one_Si": 2, "O_O_bonds": 0}, "structure_from_the_learned_potentials": {"cell_angstrom": [10.5, 10.5, 31.0], "elements": "O O O O O O O O O Si O O Si Si O Si Si Si O O O O O O O Si O O O O O Si O O O O O O O O O O Si Si Si O Si O O O Si O O O Si Si O O Si Si Si O Si O Si Si O O Si O Si Si O Hf O O O O O O O Hf Hf O O O Hf Hf O Hf O O O Hf Hf O Hf O O O Hf O O O O O O Hf O O O O Hf O O Hf O Hf Hf O O O O Hf O Hf O O O O O Hf O Hf Hf O Hf Hf O Hf O Hf O O O Mo O O O O O O O O Mo Mo O O O O O O O Mo O Mo O Mo Mo O O O O Mo O O", "tags": "10010001001010111010110111011000110111100011001000000010111011111011000022212112122111212112221111111212121121222111112212211211122222122122212211111111111111111111111111111111", "positions_angstrom": [[2.382, 2.597, 10.172], [7.977, 2.748, 6.912], [0.426, 9.484, 7.494], [1.041, 5.167, 14.79], [2.584, 2.646, 5.784], [4.185, 0.449, 6.246], [9.515, 9.741, 5.308], [1.544, 5.811, 9.852], [2.039, 4.202, 7.811], [7.746, 1.691, 8.108], [0.096, 9.822, 12.236], [6.371, 1.012, 7.651], [2.63, 1.14, 9.494], [0.568, 9.525, 5.868], [5.786, 4.431, 12.908], [5.299, 5.044, 9.658], [1.555, 5.92, 11.457], [9.56, 9.828, 8.282], [6.434, 10.259, 10.33], [1.297, 8.131, 5.371], [8.59, 6.143, 10.159], [4.141, 0.629, 9.694], [8.597, 4.931, 5.671], [8.578, 8.248, 11.83], [7.522, 2.096, 9.673], [2.28, 2.955, 11.756], [0.085, 3.268, 6.283], [7.942, 5.945, 12.658], [5.516, 6.295, 10.65], [8.351, 9.051, 7.527], [9.152, 0.88, 8.112], [5.559, 10.349, 6.904], [3.718, 2.795, 12.485], [0.087, 6.495, 11.902], [2.138, 6.81, 7.546], [1.783, 0.081, 10.418], [9.648, 9.428, 9.82], [6.208, 1.952, 11.956], [1.668, 4.405, 12.034], [9.245, 4.48, 8.254], [2.243, 1.184, 7.937], [7.773, 6.522, 7.622], [8.969, 6.683, 11.638], [4.503, 7.233, 11.534], [9.147, 3.828, 6.746], [1.614, 5.299, 5.488], [5.21, 3.223, 12.007], [8.038, 7.598, 5.285], [1.598, 0.23, 5.535], [6.657, 4.666, 8.881], [1.607, 3.85, 6.292], [4.051, 5.562, 8.804], [10.165, 6.702, 6.651], [6.602, 9.758, 5.764], [7.114, 1.117, 10.91], [1.216, 6.734, 6.211], [1.323, 1.775, 12.393], [9.106, 2.254, 17.419], [5.032, 9.769, 9.703], [2.69, 1.112, 6.368], [6.426, 5.884, 13.25], [2.953, 6.733, 11.804], [9.252, 9.633, 11.372], [4.426, 8.641, 10.714], [1.417, 0.168, 11.988], [8.066, 5.465, 8.802], [4.933, 3.73, 10.496], [8.413, 0.489, 11.645], [8.619, 6.443, 6.249], [5.19, 9.317, 8.136], [2.451, 5.576, 8.559], [8.099, 9.102, 5.915], [5.61, 3.825, 23.898], [4.14, 7.326, 25.285], [2.845, 2.079, 25.66], [4.124, 8.86, 21.815], [5.287, 9.075, 25.711], [7.539, 1.058, 19.48], [0.32, 3.808, 20.833], [8.14, 3.827, 23.708], [7.345, 0.185, 16.57], [6.727, 5.575, 24.189], [1.476, 2.079, 24.185], [3.871, 0.984, 18.05], [2.482, 3.541, 19.515], [1.998, 7.013, 19.855], [1.477, 9.077, 24.183], [7.282, 2.718, 18.496], [0.038, 2.075, 25.712], [3.607, 0.448, 21.704], [1.698, 2.219, 17.596], [2.846, 9.08, 25.658], [2.844, 5.582, 25.659], [4.14, 0.326, 25.288], [2.315, 3.806, 21.526], [6.863, 2.343, 22.045], [5.508, 3.86, 21.374], [3.424, 8.376, 17.67], [10.0, 0.274, 15.31], [8.159, 2.259, 14.676], [0.461, 0.291, 21.309], [2.89, 7.327, 23.701], [1.492, 9.216, 22.111], [5.285, 5.575, 25.71], [4.035, 2.477, 21.685], [8.095, 5.578, 25.664], [9.385, 1.67, 21.683], [8.891, 3.922, 21.657], [0.36, 3.828, 23.899], [4.006, 5.206, 21.509], [0.361, 7.328, 23.898], [0.039, 9.077, 25.711], [9.391, 7.327, 25.291], [0.65, 8.132, 15.325], [0.281, 1.065, 19.378], [0.208, 3.044, 18.959], [1.569, 6.553, 17.312], [1.878, 0.314, 18.218], [4.139, 3.825, 25.289], [8.14, 0.327, 23.706], [7.332, 7.522, 20.095], [8.097, 2.079, 25.665], [8.142, 7.326, 23.706], [3.826, 3.145, 18.056], [1.644, 5.647, 22.152], [6.728, 2.078, 24.19], [7.025, 5.037, 21.895], [5.403, 0.331, 20.819], [2.113, 10.428, 16.083], [2.89, 0.328, 23.702], [5.612, 0.328, 23.898], [9.393, 0.326, 25.289], [0.362, 0.327, 23.894], [1.476, 5.579, 24.184], [3.05, 7.076, 21.608], [5.287, 2.076, 25.715], [6.728, 9.077, 24.188], [7.652, 0.595, 21.412], [5.614, 7.326, 23.897], [9.39, 3.826, 25.292], [8.096, 9.08, 25.663], [5.683, 8.842, 20.526], [2.888, 3.828, 23.704], [0.038, 5.578, 25.713], [3.997, 5.37, 17.996], [3.274, 6.906, 18.547], [5.761, 2.189, 17.176], [2.431, 10.224, 13.195], [6.623, 5.966, 14.866], [3.123, 3.946, 16.248], [6.4, 7.11, 17.422], [4.874, 9.947, 15.906], [9.789, 7.26, 18.995], [5.745, 9.496, 18.519], [8.708, 1.23, 15.908], [7.408, 6.131, 16.518], [1.639, 1.835, 22.079], [5.531, 3.485, 19.397], [9.39, 6.088, 21.454], [0.575, 9.215, 17.82], [3.703, 1.636, 14.858], [4.497, 7.233, 19.938], [9.058, 6.909, 16.458], [0.29, 7.705, 16.903], [9.414, 9.36, 20.981], [2.213, 0.914, 14.67], [8.63, 3.667, 19.682], [9.034, 7.553, 20.519], [5.496, 0.212, 17.254], [6.952, 9.235, 22.035], [0.243, 4.324, 17.311], [5.375, 7.114, 12.92], [1.074, 2.413, 14.949], [1.361, 3.976, 15.937], [7.437, 4.563, 17.268], [2.413, 0.083, 20.149]]}, "structure_after_r2SCAN": {"cell_angstrom": [10.5, 10.5, 31.0], "elements": "O O O O O O O O O Si O O Si Si O Si Si Si O O O O O O O Si O O O O O Si O O O O O O O O O O Si Si Si O Si O O O Si O O O Si Si O O Si Si Si O Si O Si Si O O Si O Si Si O Hf O O O O O O O Hf Hf O O O Hf Hf O Hf O O O Hf Hf O Hf O O O Hf O O O O O O Hf O O O O Hf O O Hf O Hf Hf O O O O Hf O Hf O O O O O Hf O Hf Hf O Hf Hf O Hf O Hf O O O Mo O O O O O O O O Mo Mo O O O O O O O Mo O Mo O Mo Mo O O O O Mo O O", "tags": "10010001001010111010110111011000110111100011001000000010111011111011000022212112122111212112221111111212121121222111112212211211122222122122212211111111111111111111111111111111", "positions_angstrom": [[2.448, 2.625, 10.185], [7.977, 2.748, 6.912], [0.426, 9.484, 7.494], [2.69, 5.139, 15.012], [2.584, 2.646, 5.784], [4.185, 0.449, 6.246], [9.515, 9.741, 5.308], [1.571, 5.796, 9.87], [2.039, 4.202, 7.811], [7.746, 1.691, 8.108], [0.124, 9.828, 12.253], [6.371, 1.012, 7.651], [2.626, 1.156, 9.504], [0.568, 9.525, 5.868], [5.813, 4.421, 12.99], [5.304, 5.062, 9.672], [1.602, 5.926, 11.475], [9.56, 9.828, 8.282], [6.445, 10.279, 10.314], [1.297, 8.131, 5.371], [8.63, 6.165, 10.135], [4.128, 0.608, 9.698], [8.597, 4.931, 5.671], [8.614, 8.238, 11.843], [7.535, 2.104, 9.671], [2.293, 2.957, 11.776], [0.085, 3.268, 6.283], [7.979, 5.894, 12.611], [5.551, 6.323, 10.638], [8.351, 9.051, 7.527], [9.152, 0.88, 8.112], [5.559, 10.349, 6.904], [3.74, 2.743, 12.521], [0.123, 6.49, 11.905], [2.138, 6.81, 7.546], [1.735, 0.133, 10.408], [9.652, 9.414, 9.818], [6.25, 1.974, 11.957], [1.729, 4.424, 12.077], [9.245, 4.48, 8.254], [2.243, 1.184, 7.937], [7.773, 6.522, 7.622], [9.004, 6.676, 11.627], [4.565, 7.232, 11.574], [9.147, 3.828, 6.746], [1.614, 5.299, 5.488], [5.234, 3.228, 12.057], [8.038, 7.598, 5.285], [1.598, 0.23, 5.535], [6.657, 4.666, 8.881], [1.607, 3.85, 6.292], [4.051, 5.562, 8.804], [10.165, 6.702, 6.651], [6.602, 9.758, 5.764], [7.136, 1.121, 10.909], [1.216, 6.734, 6.211], [1.274, 1.824, 12.359], [10.103, 2.237, 17.36], [5.039, 9.767, 9.712], [2.69, 1.112, 6.368], [6.515, 5.86, 13.323], [3.005, 6.736, 11.814], [9.284, 9.626, 11.377], [4.478, 8.647, 10.758], [1.413, 0.233, 12.0], [8.066, 5.465, 8.802], [4.938, 3.78, 10.562], [8.433, 0.48, 11.639], [8.619, 6.443, 6.249], [5.19, 9.317, 8.136], [2.451, 5.576, 8.559], [8.099, 9.102, 5.915], [6.658, 3.684, 23.927], [5.188, 7.185, 25.314], [3.893, 1.938, 25.689], [5.136, 8.818, 21.979], [6.335, 8.934, 25.74], [8.6, 0.973, 19.49], [1.383, 3.681, 20.873], [9.188, 3.686, 23.737], [8.424, -0.046, 16.543], [7.775, 5.434, 24.218], [2.524, 1.938, 24.214], [4.908, 0.769, 18.088], [3.517, 3.262, 19.541], [2.573, 6.912, 19.898], [2.525, 8.936, 24.212], [8.356, 2.645, 18.535], [1.086, 1.934, 25.741], [4.646, 0.372, 21.73], [2.655, 1.997, 17.545], [3.894, 8.939, 25.687], [3.892, 5.44, 25.688], [5.188, 0.184, 25.317], [3.383, 3.718, 21.546], [7.926, 2.208, 22.06], [6.513, 3.832, 21.41], [3.906, 8.698, 17.866], [10.997, 0.497, 15.109], [8.885, 2.225, 14.753], [1.476, 0.177, 21.303], [3.938, 7.186, 23.73], [2.499, 8.881, 22.08], [6.333, 5.434, 25.74], [5.111, 2.367, 21.707], [9.143, 5.437, 25.694], [10.425, 1.548, 21.692], [9.954, 3.722, 21.68], [1.408, 3.687, 23.928], [4.995, 5.089, 21.43], [1.409, 7.187, 23.927], [1.087, 8.936, 25.74], [10.439, 7.186, 25.32], [0.936, 8.173, 15.216], [1.32, 0.961, 19.431], [1.323, 2.929, 18.963], [2.145, 6.863, 17.228], [2.849, 0.089, 18.196], [5.187, 3.684, 25.318], [9.188, 0.186, 23.735], [8.164, 7.31, 20.222], [9.145, 1.938, 25.695], [9.19, 7.185, 23.736], [4.979, 2.763, 18.211], [2.662, 5.538, 22.187], [7.776, 1.936, 24.22], [8.085, 4.9, 21.937], [6.421, 0.182, 20.782], [3.045, 10.346, 15.986], [3.938, 0.186, 23.731], [6.66, 0.186, 23.928], [10.441, 0.185, 25.318], [1.41, 0.186, 23.924], [2.524, 5.438, 24.214], [3.72, 7.239, 21.648], [6.335, 1.935, 25.744], [7.776, 8.936, 24.217], [8.655, 0.459, 21.418], [6.662, 7.185, 23.926], [10.438, 3.685, 25.321], [9.144, 8.938, 25.692], [6.595, 8.686, 20.612], [3.936, 3.686, 23.733], [1.086, 5.436, 25.742], [4.422, 5.592, 17.938], [3.796, 7.061, 18.589], [6.866, 1.932, 17.262], [2.589, 10.235, 13.031], [6.897, 5.945, 14.913], [4.512, 3.552, 16.399], [6.96, 6.794, 17.613], [5.892, 9.73, 15.978], [10.504, 7.32, 18.917], [6.79, 9.272, 18.559], [9.636, 1.211, 15.877], [7.926, 6.0, 16.49], [2.696, 1.678, 22.102], [6.584, 3.424, 19.402], [10.406, 6.024, 21.362], [1.159, 9.396, 17.666], [4.719, 1.081, 14.384], [5.059, 7.352, 19.962], [9.503, 6.894, 16.448], [0.757, 7.843, 16.855], [10.386, 9.283, 20.998], [3.081, 0.772, 14.541], [9.736, 3.567, 19.677], [9.896, 7.482, 20.531], [6.607, -0.024, 17.284], [7.951, 9.106, 22.052], [1.587, 4.28, 17.366], [5.451, 7.082, 12.957], [2.279, 2.436, 14.903], [2.753, 3.822, 16.064], [8.221, 4.407, 17.144], [3.397, -0.087, 20.21]]}, "run_times": ["melt and quench of 2 cells with the learned potential PET-MAD, 64 runs (176 atoms): 2,245 to 7,920 s each on 4 vCPUs (AMD EPYC, Intel Xeon).", "r²SCAN relaxation, 128 runs (176 atoms): 134 to 1,519 s each on 16 vCPUs (AMD EPYC, Intel Xeon).", "HSE06 single point, 4 runs (176 atoms): 613 to 1,022 s each on 16 vCPUs (AMD EPYC, Intel Xeon)."]}